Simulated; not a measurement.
{"formula": "VP", "space_group": "P6_3/mmc", "property": "magnetic ground state among collinear orders", "method": {"name": "r²SCAN", "program": "dft", "known_error": "On metals of V to Ni other than oxides and halides in our tests, it told rightly whether a magnet has a net moment or is an antiferromagnet in 82 of 96, made strong magnets' net moments 14% too large on average, and gave moments to 13 of 22 that have no magnetic order."}, "notes": ["The moments are spins alone, and a site's is that within a sphere whose radius is about 0.4 of its atom's shortest bond.", "r²SCAN can give a metal moments that are too large, or that the real one lacks, and can choose the wrong order."], "caution": "Some of these results are doubtful; see the notes after them.", "structure": {"cell": {"a": 3.267, "c": 6.053}, "sites": [["V", "2a", 0, 0, 0], ["P", "2c", "1/3", "2/3", 0.25]], "relaxed_in": "r²SCAN", "starting_structure": "a measured one from the Crystallography Open Database"}, "values": {"magnetic_order": "antiferromagnetic", "kind_of_order_is_decided_in_this_method": true, "net_moment_μB_per_formula_unit": 0.0, "site_moments_μB": {"V": [1.14, -1.14], "P": [0.03, -0.03]}, "list_of_orders": [{"order": "the ground state's order (spins opposed in none of the V–V pairs at 3.03 Å and 2/3 at 3.27 Å)", "energy_meV_per_magnetic_atom": -90}, {"order": "spins opposed in half of the V–V pairs at 3.03 Å and 2/3 at 3.27 Å", "energy_meV_per_magnetic_atom": -39}, {"order": "parallel spins", "energy_meV_per_magnetic_atom": 0}, {"order": "spins opposed in all of the V–V pairs at 3.03 Å and 2/3 at 3.27 Å", "energy_meV_per_magnetic_atom": 0.3}]}, "ground_state": {"method": "r²SCAN", "program": "dft", "energy_above_hull_meV_per_atom": 0}, "notes_on_the_results": {"notes": ["By their coarse meshes of k-points, the list's energies can be several meV off.", "Only estimates put some other structures of this formula higher, so one may still be lower. They rest partly on a stored DFT result in the DFT code's r²SCAN+rVV10, shifted by a fit to the scale of the DFT code's r²SCAN, and partly on a structure that a learned potential relaxed, and DFT didn't.", "Spins are parallel out to 3.03 Å, and opposed in 2/3 of the V–V pairs at 3.27 Å and in 2/3 at 4.45 Å. The spins form alternating (100) layers, 2.8 Å apart.", "This is the lowest state found from 14 collinear starts. The list's distances and energies, per V, are from rougher runs with fewer k-points, on one structure close to the final one. With the two compared states relaxed and with the full k-points, this state lies 61 meV per V below the state without moments. The list leaves out further states, from +13.4 up.", "By our own fit to the orders' energies, the couplings compete. So a non-collinear order, which this search leaves out, may be lower.", "In its magnetic order, a distortion strains the crystal by up to 0.3%, which is averaged out in the structure that is given."]}}